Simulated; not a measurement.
{"property": "capture of carriers at a defect's level", "host": "wurtzite GaN", "formula": "GaN", "space_group": "P6_3mc", "defect": "O on a site of N next to Sn on a site of Ga", "symbol": "O_N–Sn_Ga", "level": "(+2/+1)", "series": ["Capture at the levels of O_N–Sn_Ga in wurtzite GaN", "Capture at the (+2/+1) level of O_N in wurtzite GaN, alone and with a neighbouring defect", "Capture at the (+2/+1) level of Sn_Ga in wurtzite GaN, alone and with a neighbouring defect"], "method": "Every value is calculated by DFT, and not measured, in our plane-wave PAW DFT code. Each is under its method's name: the screened hybrid HSE06; DD-r²SCAN, which is r²SCAN with a share of 1/ε∞ = 0.184 of unscreened exact exchange; the middle-range hybrid HISS; or plain r²SCAN, whose gap is too narrow. The cell has 156 sites, on r²SCAN's lattice, with one mean-value k-point and smooth cutoffs centred on 510 eV (HSE06 and HISS) and 540 eV (DD-r²SCAN and r²SCAN). Each charge's start came from a search of many sites, shapes and spins in r²SCAN and HSE06, on an earlier build. HSE06 relaxed those starts. To find two states that a downhill path joins, one charge's structure is then given the other charge and relaxed. Each method relaxed both states at those spins, and followed each along the line through the minima, with closed shells kept unpolarised. Lower electronic states were searched for at both minima's structures, and not at the other points. The points take a looser SCF tolerance than the default, which moved a test's energy by under 0.2 meV. Where the carrier leaves its orbital on the defect, the difference of the two curves is extended as a straight line. Levels have Kumagai and Oba's correction (Phys. Rev. B 89, 195205), and count from that method's own band edges. The ions beyond the cell are added, as a second vibration that a point charge displaces, to the relaxation energies, Huang–Rhys factors, light, barriers and cross-sections. Cross-sections follow Alkauskas, Yan and Van de Walle (Phys. Rev. B 90, 075202), on each method's anharmonic curves. All take HSE06's electron–phonon coupling with the bands within 26 meV of the edge, uncorrected for the cell's charge, and a point charge's Sommerfeld factor at HSE06's harmonic mean mass. That analysis is by our own code. There is no spin–orbit coupling, dispersion term, vibrational entropy or narrowing of the gap by vibrations.", "lab_check": {"result": "This kind missed most of the marks that were set before it was compared with measurements. Only its levels passed. The figures are HSE06's, mostly for Si, Ge and GaN, and no gate oxide or silicon nitride was checked.", "levels": "Passed in HSE06 and DD-r²SCAN, and missed in the other two. 55 of 57 were found, and missed by 0.13 eV on average (10% of the gap), and by up to 0.67. DD-r²SCAN's missed by 0.13, HISS's by 0.18 and r²SCAN's by 0.28. Differences within a host missed by 0.14 eV, which is 90% of their mean size, though those over 0.2 eV had the right sign in 93% of pairs. The only three in oxides (Ga₂O₃ and ZnO) were all about 0.4 eV too shallow (34 to 71% of their depth). HSE06's gaps of GaN and AlN are 8% too narrow, and the other hybrids' 5 to 16% too wide. Oxides' gaps may be further off.", "relaxation_energies": "Missed. 20 were too large by 0.17 eV on average (53% of the measured mean), as an offset and not a factor, and the other hybrids' were larger still. In GaN about 0.07 eV of that comes from how the measured ones are defined. Changes within a host were good to 28%, and those over 0.1 eV had the right sign in 96% of pairs. Ten phonon energies were 37% too low, largely as they leave out the ions beyond the cell.", "light": "Missed. All 16 energies were too low, by 0.45 eV on average (17%; DD-r²SCAN's missed by 12% and HISS's by 11%) and by up to 1.3 in ZnO, though changes over 0.2 eV within a host all had the right sign. Ten widths in GaN were within 11% on average, but their order was unreliable.", "cross_sections": "Missed badly. 30 of 44 got a value. The 16 that release under three times their relaxation energy were off by a median factor of 10, and by up to 10⁵. The other 14 were off by a median factor of about 6,000, and by up to 10¹⁰ or more, nearly all too low, as were all 7 at attractive centres.", "barriers": "Missed. The cross-sections' own had a value for only 11, which missed by 0.02 eV on average, or as much as their size. Of the 16 classical barriers on the curves, 8 were under 0.1 eV, and the rest were 0.12 to 2.3 eV. So a high barrier or a small cross-section here doesn't show that the real capture is slow."}, "known_error": "A random sample, of 69 levels of 25 defects, was repeated in HSE06 in a cell about twice as large, at one k-point. In gaps over 2 eV the levels moved by 0.3% of the gap on average, the relaxation energies by 1.5% of their mean and the barriers by 5% of theirs. In narrower gaps those were 1.3%, 7% and 27%, the last mostly in a few cases. Cross-sections typically moved under twofold, but at worst by over 10⁵ (in Ge). By the later, fuller set of those repeats, about one in nine distances between the minima, and one in seven Huang–Rhys factors, moved by 10% or more. Searching 26 crossings in all coordinates changed their barriers by about 20% of their mean, and lowered 5 by over 0.1 eV. In a small cell, VASP's HSE06 repeated 172 sums of the two relaxation energies to 0.3% of their mean in the wider gaps, and to 0.5% in the narrower. In one more it ended in another electronic state, and was 55% higher. A barrier that rests on an extended curve is rough. Searching 61 defects again, with three times the random moves, found a lower state at 7 of their 183 stable charges (4%).", "definitions": "Q is the mass-weighted distance along the straight line from the higher charge's minimum (x = 0) to the lower's (x = 1). A charge's relaxation energy is its energy at the other's structure above its own minimum. Its phonon energy is from the cell's curvature along Q about that minimum, and its Huang–Rhys factor counts the phonons in its relaxation. A barrier on the curves is the least classical energy at which the two states meet, with the carrier at its band's edge. Tunnelling or a crossing off the line can make a real activation energy far lower, and a repulsive centre's field adds to it. Marcus's is (released − λ)²/4λ, for the mean relaxation energy λ, where the two are within twofold. A capture is inverted if it releases more than the final charge's relaxation energy. Light's energies are vertical ones, between the level and that band's edge. They're given where they lie in the gap and both charges keep the carrier on the defect, and don't show that it glows. A width is at half height, for a Gaussian. It takes one vibration along the line for all those in the cell, and so is narrower than they would give wherever soft and stiff ones both take part. A cross-section is for direct capture by many phonons alone, into one final structure, and is the coefficient over √(3kT/m), with the density-of-states mass. It leaves out capture through excited or hydrogen-like states, other vibrations, Auger capture and light, so a real one can be far larger. The carrier is taken to be in its band, though many oxides trap holes by themselves. A host's atom between the sites, with an empty site beside it, has sometimes just swung aside by about 1 Å, with its bonds whole. A small v is a vacancy.", "notes_with_values_in_HSE06_unless_they_name_another_method": ["Some of these results are doubtful; see the notes after them."], "band_gap_eV": {"HSE06": 3.21, "DD-r²SCAN": 3.69, "HISS": 4.06, "r²SCAN": 2.36}, "level_above_valence_band_eV": {"HSE06": 2.54, "DD-r²SCAN": 2.77, "HISS": 3.05, "r²SCAN": 1.94}, "distance_between_the_minima_u½Å": {"HSE06": 2.14, "DD-r²SCAN": 2.2, "HISS": 2.22, "r²SCAN": 2.11}, "longest_move_of_an_atom_Å": {"HSE06": 0.35, "DD-r²SCAN": 0.37, "HISS": 0.39, "r²SCAN": 0.34}, "part_of_each_relaxation_energy_from_ions_beyond_the_cell_eV": 0.14, "states": [{"charge": 2, "net_spin_μB": 0, "structure_in_HSE06": "One O lies on a 4-fold site of N, with 1 Sn at 2.06 Å and 3 Ga at 2.06 to 2.09 Å. One Sn lies on a 4-fold site of Ga, with 3 N at 2.01 to 2.03 Å and 1 O at 2.06 Å. Those two atoms are 2.06 Å apart.", "relaxation_energy_eV": {"HSE06": 1.06, "DD-r²SCAN": 1.16, "HISS": 1.3, "r²SCAN": 0.96}, "phonon_energy_meV": {"HSE06": 45, "DD-r²SCAN": 46, "HISS": 49, "r²SCAN": 42}, "Huang_Rhys_factor": {"HSE06": 22.0, "DD-r²SCAN": 24.0, "HISS": 25.0, "r²SCAN": 21.0}}, {"charge": 1, "net_spin_μB": 1, "structure_in_HSE06": "One O lies 0.42 Å from a 4-fold site of N, with 3 Ga at 1.96 Å and 1 Sn at 2.33 Å. One Sn lies on a 4-fold site of Ga, with 3 N at 2.08 to 2.09 Å and 1 O at 2.33 Å. Those two atoms are 2.33 Å apart.", "relaxation_is_a_rough_one_from_an_extended_curve_in": "HSE06, DD-r²SCAN, HISS and r²SCAN", "relaxation_energy_eV": {"HSE06": 0.79, "DD-r²SCAN": 0.75, "HISS": 0.9, "r²SCAN": 0.66}, "phonon_energy_meV": {"HSE06": 34, "DD-r²SCAN": 36, "HISS": 38, "r²SCAN": 32}, "Huang_Rhys_factor": {"HSE06": 20.0, "DD-r²SCAN": 19.0, "HISS": 21.0, "r²SCAN": 18.0}}], "electron_capture": {"reaction": "O_N–Sn_Ga(+2) + e⁻ → O_N–Sn_Ga(+1)", "centre": "attractive", "energy_released_eV": {"HSE06": 0.67, "DD-r²SCAN": 0.92, "HISS": 1.01, "r²SCAN": 0.43}, "barrier_rests_on_an_extended_curve_in": "HSE06, DD-r²SCAN, HISS and r²SCAN", "barrier_on_the_curves_eV": {"HSE06": 0.01, "DD-r²SCAN": 0.01, "HISS": 0.0, "r²SCAN": 0.02}, "Marcus's_barrier_eV": {"HSE06": 0.02, "DD-r²SCAN": 0.0, "HISS": 0.0, "r²SCAN": 0.05}, "absorbed_light_that_frees_the_carrier_eV": {"HSE06": 1.73, "DD-r²SCAN": 2.08, "HISS": 2.3, "r²SCAN": 1.39}, "doubts_on_the_cross_section": "A value over 2.1e-13 cm² passes what s-wave scattering allows at 300 K, so it only shows that the capture is very fast.", "direct_multiphonon_cross_section_at_300_K_cm²": {"HSE06": 6.6e-12, "DD-r²SCAN": 7.1e-12, "HISS": 8.3e-12, "r²SCAN": 3.5e-12}, "its_range_among_the_hybrids_in_decades": 0.1, "in_HSE06": {"coupling_eV_per_u½Å": 0.32, "coupling_taken_at": "O_N–Sn_Ga(+1)", "Sommerfeld_factor_at_300_K": 15.0, "coefficient_at_300_K_cm³_per_s": 0.00017, "cross_section_cm²": {"150 K": 1.5e-11, "450 K": 3.9e-12}, "its_activation_energy_near_300_K_eV": -0.03}}, "hole_capture": {"reaction": "O_N–Sn_Ga(+1) + h⁺ → O_N–Sn_Ga(+2)", "centre": "repulsive", "energy_released_eV": {"HSE06": 2.54, "DD-r²SCAN": 2.77, "HISS": 3.05, "r²SCAN": 1.94}, "Marcus's_barrier_eV": {"HSE06": 0.71, "DD-r²SCAN": 0.86, "HISS": 0.86, "r²SCAN": 0.39}, "emitted_light_eV": {"HSE06": 1.48, "DD-r²SCAN": 1.61, "HISS": 1.76, "r²SCAN": 0.98}, "its_width_at_0_K_eV": {"HSE06": 0.53, "DD-r²SCAN": 0.55, "HISS": 0.58, "r²SCAN": 0.51}, "direct_multiphonon_cross_section_at_300_K_cm²": {"HSE06": 3e-23, "DD-r²SCAN": 5.2e-24, "HISS": 1.5e-24, "r²SCAN": 9.5e-21}, "its_range_among_the_hybrids_in_decades": 1.3, "in_HSE06": {"coupling_eV_per_u½Å": 0.019, "coupling_taken_at": "O_N–Sn_Ga(+1)", "Sommerfeld_factor_at_300_K": 0.0056, "coefficient_at_300_K_cm³_per_s": 3e-16, "cross_section_cm²": {"150 K": "under 1e-24", "450 K": 6.5e-22}, "its_activation_energy_near_300_K_eV": 0.19}}, "agreement_between_methods": {"the_level_lies": {"in the gap's upper half": "HSE06, DD-r²SCAN, HISS and r²SCAN"}, "the_lower_barrier_on_the_curves_is": {"the electron's": "HSE06, DD-r²SCAN, HISS and r²SCAN"}, "the_electron's_capture_is": {"not inverted": "HSE06 and r²SCAN", "inverted": "DD-r²SCAN and HISS"}, "the_hole's_capture_is": {"inverted": "HSE06, DD-r²SCAN, HISS and r²SCAN"}, "range_of_λ_among_the_hybrids_as_percent_of_its_mean": 18}, "atoms_in_HSE06": {"orbital_that_takes_the_carrier": "By Löwdin's projections at x = 0.5 and one k-point, which can make like atoms differ, it has 27% on Sn1 (mostly s), 11% on O1 (mostly p), 8% on N3 (mostly p), 7% on N2 (mostly p) and 6% on N1 (mostly p), and 8% on the half of the atoms that is furthest from the defect.", "bonds_and_near_distances_that_change_most_Å_from_+2_to_+1": ["O1–Sn1 2.065 → 2.326", "Ga3–O1 2.090 → 1.961", "Ga2–O1 2.062 → 1.962", "Ga1–O1 2.061 → 1.962", "N3–Sn1 2.025 → 2.091", "N1–Sn1 2.013 → 2.078"], "columns": "atom | place at x = 0, in Å from the defect's middle | move to x = 1, in Å | moments at x = 0 and 1, in μB | Bader charges likewise", "nearest_atoms": ["O1 | 0.85 -0.49 -0.33 | 0.28 -0.16 -0.15 | 0.00 0.16 | -1.35 -1.36", "Sn1 | -0.85 0.49 0.33 | 0.09 -0.05 0.01 | 0.00 0.31 | 2.13 1.68", "N1 | -2.46 -0.51 -0.35 | -0.03 0.02 0.01 | 0.00 0.07 | -1.65 -1.66", "N2 | -0.78 2.38 -0.35 | -0.04 0.02 0.01 | 0.00 0.08 | -1.65 -1.66", "N3 | -0.79 0.45 2.35 | -0.05 0.03 0.07 | 0.00 0.10 | -1.65 -1.66", "Ga1 | 0.81 -2.43 0.36 | 0.02 0.02 -0.02 | 0.00 0.02 | 1.71 1.72", "Ga2 | 2.51 0.51 0.36 | -0.01 -0.03 -0.02 | 0.00 0.02 | 1.71 1.72", "Ga3 | 0.82 -0.47 -2.42 | 0.03 -0.02 0.01 | 0.00 0.01 | 1.72 1.73"]}, "curves_in_HSE06": {"columns": "x | Q in u½Å | the cell's energy in eV above its own minimum, of O_N–Sn_Ga(+2) | of O_N–Sn_Ga(+1). Brackets mark a point that the curve leaves out, as one charge's electrons are changing their state there or before it, and a dash one that wasn't obtained.", "points": ["-1.35 | -2.88 | 2.642 | (3.352)", "-1.03 | -2.21 | 1.432 | (2.137)", "-0.71 | -1.52 | 0.626 | (1.312)", "-0.37 | -0.79 | 0.160 | (0.791)", "0.00 | 0.00 | 0.000 | (0.466)", "0.25 | 0.54 | 0.065 | (0.298)", "0.50 | 1.07 | 0.250 | 0.147", "0.75 | 1.61 | 0.539 | 0.039", "1.00 | 2.14 | 0.920 | 0.000", "1.48 | 3.17 | 1.860 | 0.154", "1.94 | 4.16 | 2.973 | 0.596", "2.45 | 5.26 | 4.329 | 1.386", "3.01 | 6.46 | (5.809) | 2.583"]}, "host_crystal": {"primitive_cell_Å": ["3.1839 0.0000 0.0000", "-1.5920 2.7574 0.0000", "0.0000 0.0000 5.1846"], "supercell_matrix": [[3, -1, 1], [-2, -3, 2], [1, -2, -2]], "nearest_image_Å": 12.6, "means_over_directions_in_r²SCAN": {"optical_permittivity": 5.43, "static_permittivity": 9.95, "mean_longitudinal_optical_phonon_meV": 91}, "masses_of_one_band_and_valley_in_HSE06": {"electron": {"density_of_states": 0.2, "harmonic_mean": 0.2}, "hole": {"density_of_states": 1.4, "harmonic_mean": 0.51}}}, "notes_on_the_results": {"notes_with_values_in_HSE06_unless_they_name_another_method": ["O_N–Sn_Ga(+1) is never the lowest charge (a negative U), by at least 0.09 eV: +2 and 0 are equal at 2.46 eV from the valence band's edge.", "In the search for starts this pair at +2 and +1 lay above its separated parts at every Fermi level, so there it isn't bound, and would last only while they can't move."]}, "run_times": ["HSE06 relaxation and search for lower electronic states in our DFT code, 3 runs (156 atoms): 20 to 30 s each on one H100.", "HSE06 in our DFT code: both charges' relaxations, the points of both curves, and the searches for lower electronic states (156 atoms): 175 s on one H100.", "HSE06 relaxation of the perfect supercell, and band edges in the primitive cell, in our DFT code (156 atoms): 16 s on one H200.", "HSE06 electron–phonon couplings with the band edges in our DFT code (156 atoms): 127 s on one H100.", "DD-r²SCAN in our DFT code: both charges' relaxations, the points of both curves, and the searches for lower electronic states (156 atoms): 237 s on one H100.", "DD-r²SCAN relaxation of the perfect supercell, and band edges in the primitive cell, in our DFT code (156 atoms): 14 s on one H200.", "HISS in our DFT code: both charges' relaxations, the points of both curves, and the searches for lower electronic states (156 atoms): 239 s on one H100.", "HISS relaxation of the perfect supercell, and band edges in the primitive cell, in our DFT code (156 atoms): 27 s on one H200.", "r²SCAN in our DFT code: both charges' relaxations, the points of both curves, and the searches for lower electronic states (156 atoms): 944 s on 32 vCPUs (AMD EPYC 9755).", "r²SCAN relaxation of the perfect supercell, and band edges in the primitive cell, in our DFT code (156 atoms): 72 s on 32 vCPUs (Intel Xeon)."]}